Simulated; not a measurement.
{"formula": "Co2(PO4)(OH)", "space_group": "Pnnm", "property": "band gap and magnetic moments under pressure", "method": {"name": "r²SCAN+U (U = 2.3 eV on Co), from cells of slightly less and more volume with the shape and atoms relaxed, at 0 K", "program": "dft", "known_error": "In our tests of r²SCAN on nine mostly stiff crystals without moments, the gap's dE/d ln V was on average 1.0 eV from the measured one and its dE/dP 7 meV per GPa, though a soft crystal's error per GPa can be many times that, and those tests say nothing of a magnet's slopes."}, "notes": ["The remaining notes are on the crystal's structure and ground state.", "In our tests on oxides, the gap in r²SCAN with a U missed measured ones by 0.5 eV on average, and was about as often too wide as too narrow.", "r²SCAN+U can choose the wrong magnetic order, or give one to a crystal that really has none."], "structure": {"cell": {"a": 8.111, "b": 8.336, "c": 5.983}, "sites": [["Co", "4e", 0, 0, 0.2458], ["Co", "4g", 0.1398, 0.3712, 0], ["H", "4g", 0.2263, 0.0833, 0], ["P", "4g", 0.2472, 0.7418, 0], ["O", "4g", 0.1088, 0.6139, 0], ["O", "4g", 0.1154, 0.1251, 0], ["O", "4g", 0.4119, 0.6479, 0], ["O", "8h", 0.2312, 0.849, 0.2091]], "relaxed_in": "r²SCAN+U (U = 2.3 eV on Co)", "starting_structure": "a calculated one from the Materials Project"}, "values": {"gap_slope_with_pressure_meV_per_GPa": -21.5, "gap_slope_with_log_volume_eV": 1.94, "least_direct_gap_slope_with_log_volume_eV": 1.94, "log_moment_slope_with_log_volume": 0.02, "hydrostatic_bulk_modulus_GPa": 90.4}, "ground_state": {"method": "r²SCAN+U", "program": "dft", "energy_above_hull_meV_per_atom": 0, "band_gap_eV": 3.16, "magnetic_order": "antiferromagnetic"}, "notes_on_the_results": {"notes": ["With 2% less and more volume (steps of 0.02 in ln V), and the shape and atoms relaxed, in the same magnetic order, the pressure changes by +1.88 and −1.74 GPa, which is a bulk modulus of 90.4 GPa. Each 1% of volume changes a by 0.64%, b by 0.17% and c by 0.18%.", "The r²SCAN+U gap changes by −42 meV when squeezed and by +36 meV when stretched, so dE/d ln V is 1.94 eV and dE/dP is −21.5 meV per GPa.", "The gap stays direct, so the least direct gap has nearly the same slope.", "The integral of the spin density's size, which is 0.66 μB per atom, changes by −0.04% when squeezed and by +0.04% when stretched, so d ln m/d ln V is 0.02."]}, "run_times": {"this_property": ["r²SCAN+U relaxation in a fixed cell, 8 runs (36 atoms, 120 k-points, spin-polarised): from 66 s (2 steps) to 2.7 min (6 steps) on 16 vCPUs (AMD EPYC), summing to 15 min.", "r²SCAN+U single point with band energies, 3 runs (36 atoms, 120 k-points, spin-polarised): from 44 s (bands at 34 k-points) to 62 s (bands at 56 k-points) on 16 vCPUs (AMD EPYC), summing to 2.5 min.", "Together these used 4.8 vCPU-hours."]}}